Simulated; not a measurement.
{"formula": "SrMg2Bi2", "space_group": "P-3m1", "property": "infrared spectrum", "method": {"name": "r²SCAN+rVV10, from the harmonic vibrations at Γ and the Born charges, with the response to a field in r²SCAN", "program": "dft", "known_error": "In our tests of r²SCAN on 200 measured infrared and Raman lines of 41 crystals, half of the frequencies were within 1.6% and nine in ten within 7%, soft ones worst, but no intensity was compared with a measurement."}, "notes": ["By symmetry, the optical modes are 2A1g + 2Eg, seen in Raman spectra alone; and 2A2u + 2Eu, seen in infrared spectra alone.", "The lines are at their harmonic, transverse frequencies. Stability away from Γ wasn't calculated. Intensities are areas, averaged over directions and for a mole of the formula as it's written. A relative one has the largest as 100, and is null where symmetry forbids the line. Brackets give the direction of the field that is absorbed. Only the main shares of the kinetic energy are given. A line with no motion named may still stretch bonds.", "The remaining notes are on the crystal's structure and ground state.", "The ground state's two gaps alone don't show whether spin–orbit coupling has inverted the bands.", "Without spin–orbit coupling, the gap in r²SCAN+rVV10 of a compound of Pb, Bi or Po can be far wider than the real one, as it is in PbTe and Bi₂Te₃.", "With spin–orbit coupling a gap in r²SCAN+rVV10 is usually too narrow, unless the bands are inverted, so it needn't be nearer the real one than the gap without."], "caution": "Some of these results are doubtful; see the notes after them.", "values": {"infrared_active_lines": 4, "strongest_line_cm-1": 200, "its_intensity_km_per_mol": 658, "total_intensity_km_per_mol": 1158, "highest_polar_longitudinal_frequency_cm-1": 247, "lines": [{"frequency_cm-1": 57, "symmetry": "Eg", "relative_intensity": null, "raman_active": true, "kinetic_energy": "Bi 94%"}, {"frequency_cm-1": 89, "symmetry": "A1g", "relative_intensity": null, "raman_active": true, "kinetic_energy": "Bi 99%"}, {"frequency_cm-1": 98, "symmetry": "Eu (⊥ c)", "relative_intensity": 20, "raman_active": false, "kinetic_energy": "Sr 84%"}, {"frequency_cm-1": 114, "symmetry": "A2u (∥ c)", "relative_intensity": 32, "raman_active": false, "kinetic_energy": "Sr 78%, Bi 20%"}, {"frequency_cm-1": 200, "symmetry": "Eu (⊥ c)", "relative_intensity": 100, "raman_active": false, "kinetic_energy": "Mg 89%", "motion": "stretches Mg–Bi"}, {"frequency_cm-1": 210, "symmetry": "A1g", "relative_intensity": null, "raman_active": true, "kinetic_energy": "Mg 99%", "motion": "stretches Mg–Bi"}, {"frequency_cm-1": 219, "symmetry": "Eg", "relative_intensity": null, "raman_active": true, "kinetic_energy": "Mg 94%", "motion": "stretches Mg–Bi"}, {"frequency_cm-1": 235, "symmetry": "A2u (∥ c)", "relative_intensity": 24, "raman_active": false, "kinetic_energy": "Mg 90%", "motion": "stretches Mg–Bi"}]}, "structure": {"cell": {"a": 4.798, "c": 7.936}, "sites": [["Sr", "1a", 0, 0, 0], ["Mg", "2d", "1/3", "2/3", 0.3743], ["Bi", "2d", "1/3", "2/3", 0.7467]], "relaxed_in": "r²SCAN+rVV10", "starting_structure": "a calculated one from the Materials Project"}, "ground_state": {"method": "r²SCAN+rVV10", "program": "dft", "energy_above_hull_meV_per_atom": 0, "magnetic_order": "none"}, "notes_on_the_results": {"notes": ["The Born charges, as means over directions and each element's atoms, are 2.49 for Sr, 1.70 for Mg and −2.95 for Bi.", "Spin–orbit coupling more than halves the gap in r²SCAN+rVV10, so these values, which leave it out, may be far off."]}, "run_times": {"this_property": ["r²SCAN+rVV10 finite-difference Γ-point phonons with their ground state (5 atoms, 196 k-points): 38 s on 16 vCPUs (AMD EPYC).", "r²SCAN DFPT permittivity and Born charges with their ground state (5 atoms, 196 k-points, 1,568-point k-mesh for the field's response in a reduced basis): 99 s on 16 vCPUs (AMD EPYC).", "Together these used 37 vCPU-minutes."]}}